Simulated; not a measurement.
{"formula": "ZnGa4As4S", "space_group": "R3m", "property": "surface energy and band edges", "of": {"face": "(1 0 -1 1)", "terminations": ["Ga, with As at 0.17 Å and Zn at 0.69 Å beneath it as cut", "S, with Ga at 0.16 Å beneath it as cut"]}, "method": {"name": "r²SCAN on a slab", "program": "dft"}, "notes": ["The cut breaks 7.7 Ga–As (2.43 to 2.44 Å) and 3.1 Zn–S (2.44 Å) bonds per nm², for the two new faces together.", "The slab's two sides differ, so its energy and stress are their means, and any pair of numbers is in the order of the terminations.", "The slab is bare and stoichiometric. A learned potential (PET-OMat) chose its cut."], "caution": "Some of these results are doubtful; see the notes after them.", "values": {"mean_surface_energy_J_per_m2": null, "ionisation_energy_eV": null, "electron_affinity_eV": null}, "structure": {"cell": {"a": 3.977, "c": 48.6}, "sites": [["Zn", "3a", 0, 0, 0], ["Ga", "3a", 0, 0, 0.1994], ["Ga", "3a", 0, 0, 0.3978], ["Ga", "3a", 0, 0, 0.6003], ["Ga", "3a", 0, 0, 0.7985], ["As", "3a", 0, 0, 0.1486], ["As", "3a", 0, 0, 0.5496], ["As", "3a", 0, 0, 0.7477], ["As", "3a", 0, 0, 0.9505], ["S", "3a", 0, 0, 0.3501]], "relaxed_in": "r²SCAN", "starting_structure": "a calculated one, made by putting other elements into a structure from the Materials Project or the Crystallography Open Database and relaxing it with the learned potential PET-OMat", "slab": {"atoms": 100, "thickness_A": 17.2, "surface_cell": {"a": 7.95, "b": 16.36, "gamma": 97.0}}}, "ground_state": {"method": "r²SCAN", "program": "dft", "energy_above_hull_meV_per_atom": 22, "magnetic_order": "none"}, "notes_on_the_results": {"notes": ["As cut, the slab has an electric field inside, from a polar cut or from charge that passes between its sides, and it wasn't relaxed. Another termination of this face needn't have one. Such a field tilts a slab's levels, and makes its energy depend on its thickness. So its figures are unreliable, and none is given as a value.", "The remaining notes are on the crystal's structure and ground state.", "At its size, the gap in r²SCAN is typically 20 to 40% too narrow, by our tests, and can be under half the real one."], "on_the_method": {"known_error": "None applies, since it gives no value."}}, "run_times": {"this_property": ["The learned potential PET-OMat, first guess at the structure, which DFT may not use (10 atoms): 9 s on 4 vCPUs (Intel Xeon).", "The learned potential PET-OMat, screening and relaxations of candidate slabs, 4 runs (at most 128 atoms): from 31 s (1 face) to 3.1 min (14 faces) on 16 vCPUs, summing to 7.0 min.", "r²SCAN relaxation in a fixed cell, 4 runs (cell with vacuum): from 43 s (60 atoms, 3 k-points, 5 steps) to 2.8 min (90 atoms, 6 k-points, 5 steps) on 16 vCPUs (AMD EPYC), summing to 6.5 min.", "r²SCAN single point, 14 runs: from 34 s (60 atoms, 5 k-points, cell with vacuum) to 8.0 min (100 atoms, 28 k-points, cell with vacuum) on 16 vCPUs (AMD EPYC), summing to 42 min.", "r²SCAN single point, 6 runs: from 23 s (10 atoms, 78 k-points) to 74 s (60 atoms, 2 k-points, cell with vacuum) on 4 vCPUs (AMD EPYC), summing to 4.6 min.", "r²SCAN single point with band energies, 2 runs (90 atoms, cell with vacuum): 3.9 min (8 k-points, bands at 15 k-points) and 4.0 min (6 k-points, bands at 17 k-points) on 16 vCPUs (AMD EPYC).", "r²SCAN single point with band energies, 2 runs (10 atoms, bands at 1 k-point): 15 s (49 k-points) and 20 s (100 k-points) on 4 vCPUs (AMD EPYC).", "HSE06 single point with band energies (10 atoms, 100 k-points, bands at 2 k-points): 63 s on 16 vCPUs (AMD EPYC).", "HSE06 single point (60 atoms, 2 k-points, cell with vacuum): 20 min on 16 vCPUs (AMD EPYC).", "HSE06 single point (60 atoms, 5 k-points, cell with vacuum): 31 min on 32 vCPUs (AMD EPYC).", "Together these used 39 vCPU-hours.", "These runs were for 5 cuts of its faces together."]}}